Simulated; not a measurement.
{"material": "amorphous Mg₀.₈In₀.₂O₁.₁ on 4H-SiC", "family": "amorphous insulators on GaN and silicon carbide", "design": {"channel": "4H-SiC", "host": "Mg", "guest": "In", "share": 0.2, "nitrogen": 0}, "what": "one cell of amorphous Mg₀.₈In₀.₂O₁.₁", "formula": "In12Mg48O66", "method": "Quenched from the melt with the learned potential PET-MAD, which also gave the vibrations, and relaxed with its cell in r²SCAN (our DFT code). The gap with vibrations is from one snapshot, so its difference from the gap at rest is noisy. A gap is at Γ. It passes over one filled level for every 20 anions, and up to as many empty ones that are spread over fewer than ten atoms. The optical permittivity is from r²SCAN in VASP.", "check_against_measurements": {"summary": "Barriers for holes were compared with 18 photoemission values from three groups, mostly of simple oxides on GaN. A change of insulator within one group's values was 0.63 eV off, against 1.03 eV for predicting no change, but among the metal oxides alone it was hardly better than predicting no change. Barriers for electrons failed the same check (1.6 eV off, no better than no change), and oxynitrides, the interface's own dipole and the other properties are unchecked.", "properties": {"barrier for holes": {"bar": "missed, with an error in a change of 0.63 eV, where 0.5 was allowed and predicting no change gives 1.03", "least_change_taken_as_resolved": "0.65 eV"}}, "failed": {"barrier for electrons": "an error in a change of 1.63 eV, against a bar of 0.50 and 1.60 for predicting no change"}}, "known_limit": "Against 12 measured cases on GaN and SiC, ten of this method's conduction edges were within about 0.8 eV, as often high as low. MgO's was about 3 eV too low, and that of an oxide of Al and Ti 1.5 eV too high. So a change in the barrier for electrons between insulators was no better than predicting none.", "caveats": ["By our own rule, a cell is partly crystallised if its cations' strongest Bragg peak is over half a perfect crystal's. Glassy ones have 0.15 to 0.4 of it, and some lie between.", "The hybrid's gaps of these glasses can miss those of real films by about 2 eV either way. Silica's is 9.9 eV against a measured 8.9 (Afanas'ev and Stesmans, 2000), and MgO's barriers on GaN are 2.3 eV for holes and 0.1 for electrons, against a measured 1.2 and 2.8 (Supardan and colleagues, 2019)."], "quench_ps": 14.4, "partly_crystallised": false, "density_g_cm3": 3.933, "optical_permittivity_zz": 3.293, "gap_ev": {"r2scan": 2.387, "hse06": 3.352, "dielectric_dependent_pbe0": 4.578, "dielectric_dependent_pbe0_with_vibrations": 4.327}, "cations": {"In": {"anions_around": 5.0, "median_bond_angstrom": 2.147}, "Mg": {"anions_around": 4.583, "median_bond_angstrom": 2.025}}, "largest_force_left_ev_angstrom": 0.041, "structure_from_learned_potential": {"lattice_angstrom": [[11.505, 0.0, 0.0], [0.0, 11.505, 0.0], [0.0, 0.0, 11.505]], "sites_fractional": [["Mg", 0.7982, 0.3164, 0.3418], ["O", 0.0128, 0.8134, 0.5442], ["Mg", 0.7448, 0.3042, 0.0717], ["O", 0.1419, 0.1804, 0.8212], ["Mg", 0.1925, 0.8884, 0.0861], ["Mg", 0.5891, 0.821, 0.9394], ["Mg", 0.1181, 0.1061, 0.2356], ["Mg", 0.5461, 0.1265, 0.9269], ["In", 0.2888, 0.111, 0.4151], ["O", 0.159, 0.654, 0.6926], ["O", 0.8424, 0.2561, 0.7017], ["O", 0.3034, 0.2957, 0.9505], ["Mg", 0.7071, 0.8375, 0.2163], ["In", 0.4535, 0.3918, 0.9888], ["O", 0.0971, 0.4625, 0.039], ["In", 0.6645, 0.2815, 0.7513], ["O", 0.8046, 0.8566, 0.0358], ["Mg", 0.3169, 0.213, 0.1077], ["O", 0.6514, 0.8186, 0.407], ["In", 0.8254, 0.0896, 0.628], ["O", 0.9905, 0.5247, 0.5736], ["O", 0.3289, 0.1404, 0.6027], ["O", 0.6924, 0.6222, 0.5276], ["Mg", 0.906, 0.2524, 0.86], ["O", 0.4343, 0.7348, 0.3602], ["O", 0.7871, 0.4, 0.4876], ["In", 0.3883, 0.5764, 0.4326], ["O", 0.9793, 0.8699, 0.8114], ["O", 0.6327, 0.261, 0.3072], ["O", 0.379, 0.3733, 0.1601], ["O", 0.0196, 0.3958, 0.8007], ["Mg", 0.1141, 0.6387, 0.0302], ["Mg", 0.9039, 0.8279, 0.665], ["O", 0.7584, 0.123, 0.1411], ["O", 0.7834, 0.5843, 0.9502], ["O", 0.6348, 0.7391, 0.7794], ["In", 0.8766, 0.7438, 0.9045], ["Mg", 0.9725, 0.8046, 0.3829], ["O", 0.0005, 0.0556, 0.6179], ["O", 0.9277, 0.6415, 0.3637], ["O", 0.227, 0.5341, 0.4869], ["O", 0.9925, 0.6919, 0.1424], ["Mg", 0.5878, 0.9786, 0.7277], ["O", 0.2883, 0.2931, 0.4086], ["Mg", 0.0976, 0.0934, 0.9985], ["Mg", 0.6691, 0.7751, 0.5919], ["O", 0.1086, 0.4517, 0.2765], ["Mg", 0.0551, 0.0259, 0.7758], ["Mg", 0.4687, 0.4375, 0.7361], ["O", 0.526, 0.3288, 0.5701], ["Mg", 0.279, 0.8278, 0.3399], ["O", 0.0523, 0.9806, 0.1308], ["Mg", 0.7364, 0.9582, 0.4322], ["O", 0.8138, 0.1183, 0.4409], ["Mg", 0.9439, 0.4864, 0.9484], ["Mg", 0.9168, 0.3713, 0.5951], ["Mg", 0.472, 0.7758, 0.1936], ["Mg", 0.3968, 0.0009, 0.1326], ["O", 0.4844, 0.1431, 0.0843], ["O", 0.1305, 0.2271, 0.0989], ["O", 0.5038, 0.8661, 0.6203], ["O", 0.712, 0.2101, 0.9166], ["O", 0.9005, 0.3323, 0.0059], ["Mg", 0.6303, 0.6544, 0.3701], ["Mg", 0.5295, 0.3849, 0.2441], ["O", 0.6441, 0.1248, 0.6498], ["O", 0.2019, 0.7796, 0.9548], ["Mg", 0.0988, 0.6603, 0.5251], ["Mg", 0.1219, 0.943, 0.5493], ["O", 0.9709, 0.2088, 0.2919], ["O", 0.1149, 0.042, 0.4022], ["O", 0.5739, 0.0393, 0.3931], ["Mg", 0.231, 0.4533, 0.1563], ["Mg", 0.5981, 0.1001, 0.2141], ["O", 0.5383, 0.5025, 0.3733], ["Mg", 0.1375, 0.33, 0.9395], ["Mg", 0.6559, 0.5826, 0.07], ["Mg", 0.868, 0.0785, 0.262], ["O", 0.4179, 0.5382, 0.873], ["O", 0.2877, 0.3681, 0.6939], ["O", 0.8348, 0.4205, 0.2119], ["O", 0.1403, 0.7461, 0.3692], ["Mg", 0.8511, 0.5696, 0.4931], ["O", 0.5289, 0.6973, 0.0523], ["O", 0.498, 0.286, 0.833], ["In", 0.7889, 0.0396, 0.9776], ["Mg", 0.3557, 0.9759, 0.6387], ["O", 0.8558, 0.907, 0.2904], ["Mg", 0.6322, 0.4635, 0.5384], ["Mg", 0.0092, 0.57, 0.7338], ["O", 0.3246, 0.8542, 0.1796], ["O", 0.2586, 0.6159, 0.1274], ["Mg", 0.361, 0.2991, 0.5554], ["Mg", 0.2599, 0.5313, 0.6576], ["O", 0.2934, 0.0972, 0.2357], ["O", 0.7651, 0.9157, 0.6081], ["O", 0.5632, 0.9219, 0.1713], ["O", 0.426, 0.5747, 0.6233], ["O", 0.643, 0.4587, 0.7224], ["O", 0.2603, 0.0234, 0.0032], ["O", 0.2064, 0.9277, 0.7228], ["O", 0.3236, 0.9347, 0.4693], ["Mg", 0.0851, 0.6211, 0.2753], ["In", 0.4643, 0.7134, 0.7284], ["In", 0.6039, 0.1936, 0.4761], ["O", 0.8589, 0.6737, 0.7247], ["Mg", 0.1261, 0.7775, 0.8008], ["O", 0.9477, 0.0914, 0.9052], ["Mg", 0.8573, 0.5927, 0.2199], ["O", 0.6074, 0.4174, 0.0838], ["O", 0.0193, 0.6338, 0.8923], ["O", 0.4287, 0.0441, 0.7998], ["O", 0.6394, 0.9793, 0.8912], ["O", 0.422, 0.8084, 0.872], ["In", 0.3579, 0.6738, 0.9871], ["In", 0.9997, 0.3463, 0.1655], ["O", 0.7039, 0.6645, 0.2148], ["Mg", 0.3083, 0.934, 0.8702], ["In", 0.3291, 0.1986, 0.7938], ["Mg", 0.7217, 0.5924, 0.7837], ["Mg", 0.1213, 0.2972, 0.6938], ["Mg", 0.0027, 0.1531, 0.4617], ["Mg", 0.1478, 0.39, 0.4289], ["Mg", 0.941, 0.855, 0.1416], ["Mg", 0.4957, 0.8875, 0.4414], ["O", 0.0561, 0.2928, 0.5387]]}, "structure_after_r2scan": {"lattice_angstrom": [[11.512, 0.137, 0.219], [0.137, 11.501, 0.048], [0.219, 0.048, 11.488]], "sites_fractional": [["Mg", 0.8001, 0.3301, 0.3365], ["O", 0.0126, 0.8186, 0.5408], ["Mg", 0.7376, 0.2912, 0.0666], ["O", 0.1435, 0.1793, 0.826], ["Mg", 0.1947, 0.8865, 0.0867], ["Mg", 0.585, 0.8117, 0.9287], ["Mg", 0.1172, 0.1058, 0.2356], ["Mg", 0.5466, 0.1217, 0.9229], ["In", 0.2865, 0.1143, 0.415], ["O", 0.153, 0.6555, 0.6866], ["O", 0.8451, 0.255, 0.7041], ["O", 0.3026, 0.299, 0.9534], ["Mg", 0.71, 0.8434, 0.222], ["In", 0.4556, 0.3911, 0.989], ["O", 0.0919, 0.4621, 0.0369], ["In", 0.6664, 0.2829, 0.752], ["O", 0.8082, 0.8574, 0.0405], ["Mg", 0.3174, 0.2118, 0.1079], ["O", 0.6547, 0.8203, 0.4108], ["In", 0.8258, 0.0853, 0.6363], ["O", 0.9882, 0.524, 0.5733], ["O", 0.3189, 0.1425, 0.6053], ["O", 0.6908, 0.62, 0.5261], ["Mg", 0.9086, 0.2503, 0.8613], ["O", 0.4399, 0.7362, 0.3606], ["O", 0.7893, 0.3968, 0.49], ["In", 0.3885, 0.5772, 0.4311], ["O", 0.9746, 0.8686, 0.8087], ["O", 0.6414, 0.2637, 0.3035], ["O", 0.3791, 0.3717, 0.1606], ["O", 0.0197, 0.3933, 0.7996], ["Mg", 0.11, 0.6378, 0.0255], ["Mg", 0.9017, 0.8247, 0.6651], ["O", 0.756, 0.1166, 0.1393], ["O", 0.7807, 0.5848, 0.9488], ["O", 0.6282, 0.7345, 0.772], ["In", 0.8737, 0.7427, 0.9056], ["Mg", 0.9779, 0.8098, 0.3793], ["O", 0.0019, 0.0593, 0.6219], ["O", 0.9332, 0.6483, 0.3673], ["O", 0.2271, 0.5335, 0.4835], ["O", 0.9945, 0.6995, 0.1432], ["Mg", 0.5892, 0.9751, 0.7236], ["O", 0.2985, 0.2945, 0.4081], ["Mg", 0.0997, 0.0963, 0.9991], ["Mg", 0.6671, 0.773, 0.591], ["O", 0.1088, 0.4501, 0.2757], ["Mg", 0.0549, 0.0234, 0.7778], ["Mg", 0.4642, 0.4369, 0.7368], ["O", 0.5296, 0.3282, 0.5703], ["Mg", 0.2847, 0.8294, 0.3369], ["O", 0.0552, 0.9823, 0.1337], ["Mg", 0.7378, 0.9572, 0.4385], ["O", 0.812, 0.1147, 0.4496], ["Mg", 0.9388, 0.4845, 0.9496], ["Mg", 0.9192, 0.371, 0.5965], ["Mg", 0.4837, 0.7743, 0.1932], ["Mg", 0.3992, 0.9974, 0.131], ["O", 0.4852, 0.1407, 0.0826], ["O", 0.1297, 0.2275, 0.1021], ["O", 0.5001, 0.8664, 0.6189], ["O", 0.7105, 0.2037, 0.9152], ["O", 0.8954, 0.3297, 0.0087], ["Mg", 0.6279, 0.6572, 0.3723], ["Mg", 0.5273, 0.3829, 0.2458], ["O", 0.6459, 0.1264, 0.6549], ["O", 0.1977, 0.7787, 0.9541], ["Mg", 0.0941, 0.6598, 0.5192], ["Mg", 0.1216, 0.9445, 0.5474], ["O", 0.9584, 0.2154, 0.2939], ["O", 0.1133, 0.0477, 0.402], ["O", 0.576, 0.0446, 0.3983], ["Mg", 0.2282, 0.4476, 0.1497], ["Mg", 0.595, 0.0989, 0.2164], ["O", 0.5409, 0.5029, 0.3714], ["Mg", 0.1374, 0.3322, 0.9349], ["Mg", 0.6606, 0.578, 0.0773], ["Mg", 0.8614, 0.0842, 0.2647], ["O", 0.4131, 0.5388, 0.8766], ["O", 0.2888, 0.3679, 0.695], ["O", 0.8399, 0.4409, 0.215], ["O", 0.146, 0.7484, 0.3633], ["Mg", 0.8515, 0.5676, 0.4905], ["O", 0.5307, 0.693, 0.0504], ["O", 0.498, 0.2849, 0.8337], ["In", 0.7871, 0.0335, 0.9749], ["Mg", 0.3543, 0.9782, 0.6369], ["O", 0.8567, 0.9118, 0.2923], ["Mg", 0.632, 0.4635, 0.5394], ["Mg", 0.0069, 0.5693, 0.7324], ["O", 0.331, 0.8453, 0.1705], ["O", 0.2469, 0.6125, 0.1287], ["Mg", 0.367, 0.2963, 0.5555], ["Mg", 0.2556, 0.5303, 0.6536], ["O", 0.2932, 0.0935, 0.2357], ["O", 0.7607, 0.9137, 0.6145], ["O", 0.5616, 0.9241, 0.1835], ["O", 0.4216, 0.5744, 0.6225], ["O", 0.64, 0.4596, 0.7239], ["O", 0.2629, 0.0223, 0.0037], ["O", 0.2061, 0.9259, 0.7248], ["O", 0.3221, 0.9369, 0.4674], ["Mg", 0.097, 0.6237, 0.2675], ["In", 0.4583, 0.7115, 0.7267], ["In", 0.6203, 0.196, 0.4765], ["O", 0.8572, 0.673, 0.7264], ["Mg", 0.1251, 0.7763, 0.7999], ["O", 0.9496, 0.0886, 0.9091], ["Mg", 0.8623, 0.6081, 0.2243], ["O", 0.608, 0.4142, 0.0834], ["O", 0.017, 0.6317, 0.8913], ["O", 0.4292, 0.0423, 0.7967], ["O", 0.6405, 0.9707, 0.8884], ["O", 0.4195, 0.8056, 0.8739], ["In", 0.3573, 0.6764, 0.9962], ["In", 0.9968, 0.3512, 0.1661], ["O", 0.7024, 0.6716, 0.2154], ["Mg", 0.3074, 0.9334, 0.8681], ["In", 0.3309, 0.199, 0.7978], ["Mg", 0.7198, 0.5908, 0.7839], ["Mg", 0.1252, 0.2887, 0.6898], ["Mg", 0.9969, 0.1576, 0.4625], ["Mg", 0.1532, 0.3902, 0.426], ["Mg", 0.9425, 0.8621, 0.1397], ["Mg", 0.4977, 0.8918, 0.4388], ["O", 0.0608, 0.2916, 0.5361]]}, "run_times": ["r²SCAN and HSE06 on the channel's crystal in our DFT code (8 atoms): 8 s on 16 vCPUs (Intel Xeon).", "melt, quench and vibrations of the glass with PET-MAD, 6 runs (126 atoms): 3,354 to 9,515 s each on 4 vCPUs (AMD EPYC).", "r²SCAN relaxation of the glass in our DFT code, 6 runs (126 atoms): 124 to 607 s each on 16 vCPUs (AMD EPYC, Intel Xeon).", "levels of the glass in our DFT code, once with HSE06 and twice with dielectric-dependent PBE0, 6 runs (126 atoms): 313 to 663 s each on 16 vCPUs (AMD EPYC, Intel Xeon).", "melt and quench of the insulator on the channel with PET-MAD, 10 runs (306 atoms): 791 to 1,915 s each on 16 vCPUs (AMD EPYC, Intel Xeon).", "r²SCAN relaxation of the stack in our DFT code, 10 runs (402 atoms): 242 to 2,061 s each on 16 vCPUs (AMD EPYC, Intel Xeon)."]}